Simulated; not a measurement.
{"fragment": "CH", "formula": "CH", "face": "Mo(111)", "about": "Part of a network of reactions for the thermal atomic layer deposition of Mo on itself. The slab was cut from the crystal at rev-vdW-DF2's lattice (a = 3.149 Å), and is 9.7 Å thick, with its lowest 50% of atoms held. In rev-vdW-DF2 its surface energy is 8% above that of the lowest face that was tried, (110). In rev-vdW-DF2's tests of this slab with Cl, CO and an adatom, a finer k-mesh than the energies' moved an energy of adsorption by up to 0.03 eV (1.5%), a wider cell (where the site was the same) by 0.010 eV (0.6%), and more held layers by 0.06 eV (3.7%), where the percentages are of those energies' mean size.", "method": "Plane-wave PAW DFT. rev-vdW-DF2 made the structures and vibrations, from starts that learned potentials proposed, and r²SCAN+rVV10, optB88-vdW and RPBE are single points on those structures. optB88-vdW is close kin to rev-vdW-DF2, so their agreement shows little, and RPBE has no dispersion, so it binds large fragments too weakly. A star marks what is adsorbed. Each fragment is alone in its cell on a clean face, where a film that grows is crowded and rough. Energies are electronic, with no zero-point energy unless they say so. The slab is Mo84, with its lowest 42 atoms held, in a cell of 1.20 nm² by 25 Å, with a dipole correction. Its k-mesh is 2×2 shifted for structures and 3×3 shifted for energies, which are extrapolated from a Gaussian smearing of 0.2 eV. Each energy had a search for lower electronic states. rev-vdW-DF2's also tested for a magnet, and the other methods have spin only where it found one. Free molecules and solids were relaxed in rev-vdW-DF2 too, in cells and meshes of their own, and each method has one cutoff for them and the slab. Atoms count as bonded within 1.22 times the sum of their covalent radii plus 0.1 Å, and hollows of different stacking aren't told apart. Wavenumbers are with the slab held still, so by the reduced mass the stretch of a bond to one of its atoms is too low, by up to about half where that atom is much the lighter.", "search": "The learned potential PET-MAD relaxed 32 starts, which were made by docking it at random sites. It then tried 16 changes to the lowest. Another learned potential relaxed 48 more starts. DFT relaxed 1 of the proposed structures.", "known_errors": ["Against 9 binding energies of H, O and small molecules on Ru, Rh and Ir, derived from measurements, the mean absolute error was 0.33 eV (29% of the mean size) in rev-vdW-DF2, 0.49 (43%) in r²SCAN+rVV10, 0.33 (29%) in optB88-vdW and 0.29 (25%) in RPBE. In rev-vdW-DF2, all of them were too strong. RPBE's error is mostly that of NH₃ and two alkanes, which it binds too weakly or not at all. In rev-vdW-DF2, 7 differences between them of over 0.2 eV (0.61 on average) were 25% off, and 100% had the right sign. So rev-vdW-DF2 missed our pass mark (0.2 eV and 25%, with differences under 50% off and 85% right in sign). Trends between faces are barely tested. No measured case had a halogen, a precursor or a large ligand, or was on Mo or a compound.", "A random 75 early fragments were searched again, about three times as hard and from another seed. In rev-vdW-DF2 that found a state over 0.1 eV lower (3% of a mean formation energy) in 6 of them, by at most 0.8 eV. The larger ones among them had had about 50 to 65 starts on PET-MAD, where later ones have 112."], "formation_energy_eV": {"reaction": "CH4(g) → CH* + 1.5 H2(g)", "rev-vdW-DF2": 0.56, "r²SCAN+rVV10": 0.63, "optB88-vdW": 0.63, "RPBE": 1.02, "range": "0.46 eV, 65% of their mean size (0.07 eV without RPBE)", "signs": "agree"}, "in_rev-vdW-DF2": {"bonded": "C to 4 Mo", "bonds_to_the_slab_Å": {"C1–Mo(s)": [2.11, 2.19, 2.22, 2.23]}, "own_bonds_Å": {"C1–H2": 1.11}, "bader_charge_e": -1.03, "bader_charges_e": {"C1": -1.07, "H2": 0.04}, "work_function_eV": {"clean": 4.27, "with_it": 4.19}, "d_band_centre_of_the_bonded_atoms_when_clean_eV": -0.17, "largest_move_of_a_slab_atom_Å": 0.19, "wavenumbers_cm-1": "346 403 454 501 652 2900", "structure_Å": "C1 0.00 0.00 0.50; H2 -0.23 -0.30 1.54; Mo(s) -0.71 -0.83 -1.40; Mo(s) 1.14 1.31 -0.70; Mo(s) -1.48 1.58 0.03; Mo(s) 1.79 -1.24 0.03"}, "run_times": ["a search for a fragment's poses with the learned potential PET-MAD (86 atoms): 108 s on 16 vCPUs (AMD EPYC).", "relaxations with a learned potential, and not DFT (86 atoms): 3 s on one shared H100.", "rev-vdW-DF2 relaxation of a slab, 2 runs (84 to 86 atoms): 71 to 139 s each on 16 vCPUs (Intel Xeon).", "rev-vdW-DF2 single point on a slab, with a search for lower electronic states, 3 runs (84 to 86 atoms): 55 to 1,575 s each on 16 vCPUs (AMD EPYC, Intel Xeon).", "r²SCAN+rVV10 single point on a slab, with a search for lower electronic states, 2 runs (84 to 86 atoms): 183 to 544 s each on 16 vCPUs (AMD EPYC, Intel Xeon).", "optB88-vdW single point on a slab, with a search for lower electronic states, 2 runs (84 to 86 atoms): 81 to 125 s each on 16 vCPUs (Intel Xeon).", "RPBE single point on a slab, with a search for lower electronic states, 2 runs (84 to 86 atoms): 112 to 168 s each on 16 vCPUs (AMD EPYC, Intel Xeon).", "rev-vdW-DF2 force constants of an adsorbate by finite differences in the DFT code (86 atoms): 275 s on 16 vCPUs (AMD EPYC)."]}